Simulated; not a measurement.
{"formula": "Y2MnNiGe4", "space_group": "Amm2", "property": "relaxed structure and formation energy", "method": {"name": "r²SCAN", "program": "dft", "known_error": "On magnetic metals in our tests, it missed measured formation enthalpies by 0.08 eV per atom and volumes by 2% on average. Its competing phases and elements may have used any of our builds. Put on one zero, their energies agreed within 0.13 meV per atom in nine of ten, but about one magnetic run in fifty ended in another state."}, "notes": ["A learned potential took the relaxation's first steps, and DFT finished it. No distortion of lower symmetry was looked for, except any that an order of spins or orbitals brings, so the crystal may be unstable against one.", "The hull is built from a list of measured and predicted phases of these elements, in the same method. Most of those were relaxed by a learned potential and then loosely by DFT, which in a few left the potential's cell as it was.", "In our tests the cohesive energies of 22 transition metals missed by 0.4 eV per atom on average, and a compound carries its elements' errors in proportion.", "The states at the Fermi level are averaged over about 0.1 eV.", "A label such as Y1 counts that element's sites, in the structure's order.", "Our list of phases has no other structure of this formula, so none was compared.", "r²SCAN can give a metal moments that are too large, or that the real one lacks, and can choose the wrong order."], "structure": {"cell": {"a": 4.26, "b": 4.15, "c": 16.793}, "sites": [["Y", "2a", 0, 0, 0], ["Y", "2b", 0.5, 0, 0.2109], ["Mn", "2a", 0, 0, 0.7855], ["Ni", "2b", 0.5, 0, 0.429], ["Ge", "2a", 0, 0, 0.3654], ["Ge", "2a", 0, 0, 0.6439], ["Ge", "2b", 0.5, 0, 0.5641], ["Ge", "2b", 0.5, 0, 0.8601]], "relaxed_in": "r²SCAN", "before_relaxation": {"source": "a calculated one from the Open Quantum Materials Database", "space_group": "Amm2", "cell": {"a": 4.262, "b": 4.182, "c": 16.644}, "sites": [["Y", "2a", 0, 0, 0], ["Y", "2b", 0.5, 0, 0.2151], ["Mn", "2a", 0, 0, 0.7909], ["Ni", "2b", 0.5, 0, 0.4299], ["Ge", "2a", 0, 0, 0.3618], ["Ge", "2a", 0, 0, 0.6495], ["Ge", "2b", 0.5, 0, 0.5668], ["Ge", "2b", 0.5, 0, 0.8584]]}}, "values": {"formation_energy_eV_per_atom": -0.593, "energy_above_hull_meV_per_atom": 95, "cohesive_energy_eV_per_atom": 4.55, "band_gap_eV": 0.0, "states_at_fermi_level_per_eV_per_atom": 0.5, "unenhanced_sommerfeld_coefficient_mJ_per_K2_per_mol_of_atoms": 1.17, "density_g_per_cm3": 6.51, "volume_Å3_per_atom": 18.56, "magnetic_order": "antiferromagnetic", "kind_of_order_is_decided_in_this_method": true, "net_moment_μB_per_formula_unit": 0.0, "dimensions_of_bonding": 3, "is_polar": true, "nearest_neighbours_Å": {"Ni–Ge": 2.27, "Mn–Ge": 2.38, "Y–Ge": 3.07}, "neighbours": {"Y1": "10 Ge at 3.07 to 3.19 Å and 4 Ni at 3.20 Å", "Y2": "10 Ge at 3.18 to 3.36 Å and 4 Mn at 3.23 Å", "Mn": "5 Ge (1 at 2.38 and 4 at 2.47 Å) and 4 Y at 3.23 Å", "Ni": "5 Ge (1 at 2.27 and 4 at 2.38 Å) and 4 Y at 3.20 Å", "Ge1 and Ge4": "2 Ni at 2.38 Å, 2 Mn at 2.47 Å, 4 Ge at 2.98 Å and 4 Y at 3.07 to 3.36 Å", "Ge2": "1 Mn at 2.38 Å, 2 Ge at 2.52 Å and 6 Y (4 at 3.18 and 2 at 3.19 Å)", "Ge3": "1 Ni at 2.27 Å, 2 Ge at 2.52 Å and 6 Y (4 at 3.16 and 2 at 3.22 Å)"}, "shortest_distances_of_other_pairs_Å": {"Mn–Ni": 3.83}, "lowest_mixture_of_other_formulas": [{"formula": "Y2NiGe4", "space_group": "Amm2", "share_of_atoms": 0.438, "formation_energy_eV_per_atom": -0.726, "structure_is_by_analogy": true}, {"formula": "YMn2Ge2", "space_group": "I4/mmm", "share_of_atoms": 0.312, "formation_energy_eV_per_atom": -0.588, "structure_is_from": "the Materials Project"}, {"formula": "YNiGe2", "space_group": "Cmcm", "share_of_atoms": 0.25, "formation_energy_eV_per_atom": -0.745, "structure_is_from": "the Materials Project"}], "energy_above_that_mixture_meV_per_atom": 95}, "notes_on_the_results": {"notes": ["The formation energy is relative to hcp Y (ferromagnetic in r²SCAN, unlike the real metal; the moments lower that metal by about 40 meV per Y atom), antiferromagnetic δ-Mn (lower in r²SCAN than its usual form), ferromagnetic fcc Ni and diamond Ge."]}, "run_times": {"relaxation_and_ground_state": ["The learned potential PET-OMat, first guess at the structure, which DFT may not use (8 atoms): 16 s on 4 vCPUs (Intel Xeon).", "r²SCAN single point, 8 runs (8 atoms): from 21 s (216 k-points, light settings) to 59 s (400 k-points, spin-polarised, light settings) on 4 vCPUs (Intel Xeon), summing to 5.1 min.", "r²SCAN single point, 11 runs (spin-polarised): from 11 s (16 atoms, 108 k-points, light settings) to 2.2 min (32 atoms, 100 k-points, light settings) on 16 vCPUs, summing to 10 min.", "r²SCAN relaxation, 3 runs (spin-polarised): from 23 s (8 atoms, 280 k-points, 6 steps) to 2.2 min (16 atoms, 144 k-points, 8 steps) on 16 vCPUs (Intel Xeon), summing to 3.9 min.", "r²SCAN single point with band energies (16 atoms, 288 k-points, bands at 175 k-points, spin-polarised): 2.9 min on 16 vCPUs (Intel Xeon).", "Together these used 4.9 vCPU-hours."]}}